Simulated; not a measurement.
{"formula": "Ag3CrCl8", "space_group": "C222", "property": "orbital make-up of the electronic states", "method": {"name": "r²SCAN+U+rVV10 (U = 1 eV on Cr), with Löwdin's projections of the states", "program": "our DFT code", "known_error": "In our tests on eleven compounds of Cr to Ni, VASP's U, which acts on other orbitals than our DFT code's, gave the d states 1 to 9 points more of the valence edge, in one made the lowest empty state another band's, and moved the d states' centre up by up to 0.4 eV and the anion's p down by up to 0.6 in the five where those were compared, while another choice of orbitals often changes a share by 10 to 60% of itself."}, "notes": ["Our DFT code projects the states on free atoms' orbitals, made orthogonal by Löwdin's method, and our own script averages over energy, so counts and shares are approximate.", "A shell's centre is the mean energy of the middle 80% of its filled states, over all its element's atoms, and its marks are the means around their 10% and 90% points. Its count includes its share of the bonds, so a formally empty shell has one too.", "Energies are from the Fermi level, and states are counted down to −12 eV, or −17 for Cr 3d and Cl 3p. A shell may have gaps between its marks, so its centre is a mean and needn't be a level. Weight in a distant band can pull a mark far out, and the centre too.", "The U lowers the filled states of the shell that it acts on and raises the empty ones, so these figures depend on its size.", "Densities of states are of both spins, and are converged to about 5%, except beside narrow peaks and in dips. Those at the Fermi level are averaged over about 0.1 eV, so beside a steep edge they take in its tail.", "The rest of the states lies in shells that aren't named, such as most elements' outer s, or in no orbital, as between the atoms. Most metals' empty p shells aren't projected on, so their neighbours' counts and shares take in part of that weight.", "The remaining notes are on the crystal's structure and ground state.", "r²SCAN+U+rVV10 can choose the wrong magnetic order, or give one to a crystal that really has none."], "caution": "The crystal's structure or ground state is in some doubt; see the notes after the results.", "structure": {"cell": {"a": 7.042, "b": 10.723, "c": 7.454}, "sites": [["Ag", "2a", 0, 0, 0], ["Ag", "4k", 0.25, 0.25, 0.7513], ["Cr", "2d", 0, 0, 0.5], ["Cl", "4g", 0, 0.229, 0], ["Cl", "4h", 0, 0.2211, 0.5], ["Cl", "8l", 0.2407, -0.0017, 0.7193]], "relaxed_in": "r²SCAN+U+rVV10 (U = 1 eV on Cr)", "starting_structure": "a calculated one from the Alexandria database"}, "values": {"filled_shells": {"Ag 4d": {"electrons_per_atom": 9.6, "centre_eV": -3.0, "lower_mark_eV": -4.6, "upper_mark_eV": -1.1}, "Cr 3d": {"electrons_per_atom": 4.4, "centre_eV": -2.92, "lower_mark_eV": -5.8, "upper_mark_eV": -1.3}, "Cl 3p": {"electrons_per_atom": 5.4, "centre_eV": -2.85, "lower_mark_eV": -4.8, "upper_mark_eV": -0.9}}, "states_at_the_fermi_level_per_eV_per_atom": 0.55, "mean_states_per_eV_per_atom_in_ranges_from_the_fermi_level": {"−1.5 to 0 eV": 0.78, "−0.3 to 0 eV": 0.55, "0 to 0.3 eV": 0.45, "0 to 1.5 eV": 0.11}, "shares_at_the_fermi_level_percent": {"Cl 3p": 58, "Ag 4d": 38, "Cr 3d": 2, "the rest": 2}, "states_at_the_fermi_level_per_eV_per_atom_of_its_element": {"Ag 4d": 0.83, "Cr 3d": 0.12, "Cl 3p": 0.48}}, "ground_state": {"method": "r²SCAN+U+rVV10", "program": "our DFT code", "energy_above_hull_meV_per_atom": 38, "magnetic_order": "ferrimagnetic"}, "notes_on_the_results": {"notes": ["Within 1.5 eV of the Fermi level the density of states, per eV and atom and averaged over about 0.1 eV, is highest (1.56) at −1.45 eV. Within 1.5 eV of the Fermi level it is lowest (0.000) at +1.30 eV.", "The remaining notes are on the crystal's structure and ground state.", "The electrons with a U may settle in several states, and this is the lowest that a search found in this cell.", "The crystal comes out as a metal with its U, which suits insulators: a U favours moments, and an order of charges or orbitals that would open a gap can be missed."]}, "run_times": {"this_property": ["Our DFT code, r²SCAN+U+rVV10 single point with density of states (12 atoms, 180 k-points, 1,089-point k-mesh for the density of states, spin-polarised): 68 s on 16 vCPUs (AMD EPYC)."]}}